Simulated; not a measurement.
{"formula": "CaCoOS", "space_group": "P6_3mc", "property": "altermagnetism and spin splitting", "method": {"name": "r²SCAN", "program": "dft", "known_error": "Its classing of a given order agreed with a second analysis for all 137 antiferromagnets in our tests, so it is as sure as the calculated order and structure."}, "notes": ["These values belong to the calculated collinear order, which may well not be the real one, and another order would have others.", "The remaining notes are on the crystal's structure and ground state.", "r²SCAN can choose the wrong magnetic order, or give one to a crystal that really has none."], "caution": "The crystal's structure or ground state is in some doubt; see the notes after the results.", "values": {"is_altermagnet": false, "largest_spin_moment_within_a_sphere_μB": 2.16, "best_other_order_less_best_altermagnet_meV_per_magnetic_atom": -32}, "measured": ["Measured: ordered moment 2.72 μB (for Co, 8 K, neutron powder diffraction)."], "structure": {"cell": {"a": 3.744, "c": 10.954}, "sites": [["Ca", "2b", "1/3", "2/3", 0], ["Co", "2a", 0, 0, 0.2341], ["O", "2a", 0, 0, 0.0641], ["S", "2b", "1/3", "2/3", 0.307]], "relaxed_in": "r²SCAN", "starting_structure": "a calculated one from the Open Quantum Materials Database"}, "ground_state": {"method": "r²SCAN", "program": "dft", "energy_above_hull_meV_per_atom": 0, "magnetic_order": "antiferromagnetic"}, "notes_on_the_results": {"notes": ["In the calculated order, spins are opposed in 2/3 of the Co–Co pairs at 3.74 Å. The real crystal's pattern can be another.", "It isn't an altermagnet, since a translation takes one spin's atoms to the other's, which makes the two spins' bands the same at every k-point. Of the orders that were searched, the best altermagnet lies 32 meV per Co higher. That compares the best order of each sort on the structure and k-points of the search's rougher runs, and so leaves out what each gains by relaxing.", "The remaining notes are on the crystal's structure and ground state.", "A non-collinear magnetic order, of which none was calculated, is likely to be lower.", "Without a U, the gap in r²SCAN of a compound with moments on an open d shell can be several times too narrow."]}}